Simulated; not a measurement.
{"series": "Mo through graphene with no defect, under biaxial tension", "what_changes": "the strain", "about": "These values are gathered from the members' own records, and the series may have further members that aren't given here. A pair of members is compared in the methods that have both. The methods disagree on it if two put it in opposite orders, each by more than any stated margin, and it's otherwise too close to tell if one is within that margin. Signs are counted likewise. A percentage is null where the mean size is within the margin. Agreement between methods doesn't show that they're right.", "quantities": [{"quantity": "the barrier for one neutral atom to pass through, from where it lands on the upper face (0 where it falls into the opening; a low one can hide a deep trap, as it leaves out the energy to get away), in eV", "methods_and_checks": ["Plane-wave PAW DFT in our DFT code, on a neutral, free-standing sheet. r²SCAN+rVV10 (in TaS₂ and NbS₂, rev-vdW-DF2) relaxed the minima and paths, which the learned potential PET-MAD-S 1.6 proposed, and the other functionals are single points at its structures. The barriers are unchecked, as we found no measured one for a metal's passage through a known opening. Against related measurements, mostly on supported sheets or bulk crystals, r²SCAN+rVV10 missed two of our marks. Taking a top under the free atom's energy plus 0.3 eV as passable, it gave 4 of 5 reported outcomes (3 of them inferred with DFT's help), but not the only one that was blocked, Au at bilayer silica. For K on graphene it gave a binding 46% (0.46 eV) stronger, and a height just over 7% lower, than those on graphite, against marks of 25% and 7%. It met our marks on 6 bond lengths in graphene's holes (1.2% off on average; 4 are EXAFS fits of N-doped carbon powders) and on adatoms' sites and magnetism (5 of 6 right, but not Co's site). The search can miss a lower path or minimum. A second one, with other random starts and twice the effort, moved 5 of 58 random cases' barriers by over 0.1 eV: one down by 0.4 eV (53%), and four up by 8 to 14%. Another learned potential led DFT to a barrier over 0.1 eV lower in 2 of 27 (by 4 to 5%), and to such a deeper minimum in 1 of 28 (by 7% of its binding). Cells about twice as large moved 10 barriers by 0.05 eV on average (1.5% of their mean, but 45% of the smallest), and their binding energies by up to 7%, though the cases that depend most on the k-mesh weren't among them. In 4 cases VASP, on the same structures, differed by up to 0.02 eV in the barrier (at most 8%) and up to 0.13 eV in the binding energy (29% of that one)."], "members": [{"member": "0%", "note": "In r²SCAN+rVV10 the cell's moment is 6 μB at the upper landing and 2 at the top, so the barrier assumes that the spin changes freely on the way.", "r²SCAN+rVV10": 7.32, "HSE06+rVV10": 7.73, "rev-vdW-DF2": 6.35, "RPBE": 6.62}, {"member": "2%", "note": "In r²SCAN+rVV10 the cell's moment is 6 μB at the upper landing and 0 at the top, so the barrier assumes that the spin changes freely on the way.", "r²SCAN+rVV10": 6.43, "HSE06+rVV10": 6.69, "rev-vdW-DF2": 5.57, "RPBE": 6.13}, {"member": "4%", "note": "In r²SCAN+rVV10 the cell's moment is 6 μB at the upper landing and 0 at the top, so the barrier assumes that the spin changes freely on the way.", "r²SCAN+rVV10": 5.05, "HSE06+rVV10": 5.21, "rev-vdW-DF2": 4.26, "RPBE": 4.93}, {"member": "6%", "note": "In r²SCAN+rVV10 the cell's moment is 0 μB at the upper landing and 2 at the top, so the barrier assumes that the spin changes freely on the way.", "r²SCAN+rVV10": 3.33, "HSE06+rVV10": 3.39, "rev-vdW-DF2": 3.73, "RPBE": 4.25}], "agreement": {"margin": 0.1, "all methods": {"on_each_member's_sign": {"agree": 4, "disagree": 0}, "on_each_pair's_order": {"agree": 6, "disagree": 0}}, "HSE06+rVV10 against r²SCAN+rVV10": {"on_each_member's_sign": {"agree": 4, "disagree": 0}, "on_each_pair's_order": {"agree": 6, "disagree": 0}, "mean_difference": 0.223, "mean_absolute_difference_as_percent_of_the_mean_size": 4.0, "mean_absolute_difference_in_changes_between_members_as_percent_of_their_mean_size": 8.6}, "rev-vdW-DF2 against r²SCAN+rVV10": {"on_each_member's_sign": {"agree": 4, "disagree": 0}, "on_each_pair's_order": {"agree": 6, "disagree": 0}, "mean_difference": -0.555, "mean_absolute_difference_as_percent_of_the_mean_size": 13.6, "mean_absolute_difference_in_changes_between_members_as_percent_of_their_mean_size": 31.3}, "RPBE against r²SCAN+rVV10": {"on_each_member's_sign": {"agree": 4, "disagree": 0}, "on_each_pair's_order": {"agree": 6, "disagree": 0}, "mean_difference": -0.05, "mean_absolute_difference_as_percent_of_the_mean_size": 9.2, "mean_absolute_difference_in_changes_between_members_as_percent_of_their_mean_size": 37.8}}}, {"quantity": "the atom's binding energy in the deepest minimum that was found at the opening with the sheet's atoms in their places, from the free atom (positive where it binds), in eV", "methods_and_checks": ["Plane-wave PAW DFT in our DFT code, on a neutral, free-standing sheet. r²SCAN+rVV10 (in TaS₂ and NbS₂, rev-vdW-DF2) relaxed the minima and paths, which the learned potential PET-MAD-S 1.6 proposed, and the other functionals are single points at its structures. The barriers are unchecked, as we found no measured one for a metal's passage through a known opening. Against related measurements, mostly on supported sheets or bulk crystals, r²SCAN+rVV10 missed two of our marks. Taking a top under the free atom's energy plus 0.3 eV as passable, it gave 4 of 5 reported outcomes (3 of them inferred with DFT's help), but not the only one that was blocked, Au at bilayer silica. For K on graphene it gave a binding 46% (0.46 eV) stronger, and a height just over 7% lower, than those on graphite, against marks of 25% and 7%. It met our marks on 6 bond lengths in graphene's holes (1.2% off on average; 4 are EXAFS fits of N-doped carbon powders) and on adatoms' sites and magnetism (5 of 6 right, but not Co's site). The search can miss a lower path or minimum. A second one, with other random starts and twice the effort, moved 5 of 58 random cases' barriers by over 0.1 eV: one down by 0.4 eV (53%), and four up by 8 to 14%. Another learned potential led DFT to a barrier over 0.1 eV lower in 2 of 27 (by 4 to 5%), and to such a deeper minimum in 1 of 28 (by 7% of its binding). Cells about twice as large moved 10 barriers by 0.05 eV on average (1.5% of their mean, but 45% of the smallest), and their binding energies by up to 7%, though the cases that depend most on the k-mesh weren't among them. In 4 cases VASP, on the same structures, differed by up to 0.02 eV in the barrier (at most 8%) and up to 0.13 eV in the binding energy (29% of that one)."], "members": [{"member": "0%", "r²SCAN+rVV10": 0.3, "HSE06+rVV10": 0.27, "rev-vdW-DF2": 0.35, "RPBE": -0.18}, {"member": "2%", "r²SCAN+rVV10": 0.37, "HSE06+rVV10": 0.33, "rev-vdW-DF2": 0.44, "RPBE": -0.11}, {"member": "4%", "r²SCAN+rVV10": 0.46, "HSE06+rVV10": 0.43, "rev-vdW-DF2": 0.55, "RPBE": -0.02}, {"member": "6%", "r²SCAN+rVV10": 0.64, "HSE06+rVV10": 0.93, "rev-vdW-DF2": 1.44, "RPBE": 0.5}], "agreement": {"margin": 0.1, "all methods": {"on_each_member's_sign": {"agree": 1, "disagree": 2, "too_close_to_tell": 1}, "on_each_pair's_order": {"agree": 4, "disagree": 0, "too_close_to_tell": 2}}, "HSE06+rVV10 against r²SCAN+rVV10": {"on_each_member's_sign": {"agree": 4, "disagree": 0}, "on_each_pair's_order": {"agree": 4, "disagree": 0, "too_close_to_tell": 2}, "mean_difference": 0.0475, "mean_absolute_difference_as_percent_of_the_mean_size": 22.0, "mean_absolute_difference_in_changes_between_members_as_percent_of_their_mean_size": 89.2}, "rev-vdW-DF2 against r²SCAN+rVV10": {"on_each_member's_sign": {"agree": 4, "disagree": 0}, "on_each_pair's_order": {"agree": 4, "disagree": 0, "too_close_to_tell": 2}, "mean_difference": 0.253, "mean_absolute_difference_as_percent_of_the_mean_size": 57.1, "mean_absolute_difference_in_changes_between_members_as_percent_of_their_mean_size": 204.5}, "RPBE against r²SCAN+rVV10": {"on_each_member's_sign": {"agree": 1, "disagree": 2, "too_close_to_tell": 1}, "on_each_pair's_order": {"agree": 4, "disagree": 0, "too_close_to_tell": 2}, "mean_difference": -0.395, "mean_absolute_difference_as_percent_of_the_mean_size": 89.3, "mean_absolute_difference_in_changes_between_members_as_percent_of_their_mean_size": 91.9}}}]}